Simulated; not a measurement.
{"formula": "NiPd2B", "space_group": "Pmma", "property": "electric field gradients and quadrupole couplings", "method": {"name": "r²SCAN", "program": "our DFT code", "known_error": "In our tests on 74 crystals, 83 quadrupole couplings of various elements lay typically 10% from the measured ones, and within 25% four times in five, though small ones can be far off."}, "notes": ["The gradients are for atoms at rest. Vzz is the tensor's principal value of largest size. A coupling is the size of eQVzz/h, for the isotope's tabulated quadrupole moment Q (Stone, IAEA, INDC(NDS)-0833, 2021). A site's number counts its element's sites in the structure's order.", "The gradient at Ni is less sure than the known error says. In our repeats of gradients over 0.3 × 10²¹ V/m² that passed our other checks, our DFT code's and VASP's sizes differed by over a quarter at 17 of 48 sites of Ni and 12 of 44 of Ir, against 4% of all others."], "caution": "Some of these results are doubtful; see the notes after them.", "values": {"sites": {"Ni": {"Vzz_1e21_V_per_m2": -4.23, "asymmetry": 0.41, "isotope": "61Ni", "quadrupole_coupling_size_MHz": 16.6, "highest_NQR_line_MHz": 8.5}, "Pd1": {"Vzz_1e21_V_per_m2": -3.29, "asymmetry": 0.67, "isotope": "105Pd", "quadrupole_coupling_size_MHz": 52.5, "highest_NQR_line_MHz": 14.7}, "Pd2": {"Vzz_1e21_V_per_m2": -2.19, "asymmetry": 0.06, "isotope": "105Pd", "quadrupole_coupling_size_MHz": 35.0, "highest_NQR_line_MHz": 10.5}, "B": {"Vzz_1e21_V_per_m2": 0.5, "asymmetry": 0.86, "Vzz_axis": "along a", "isotope": "11B", "quadrupole_coupling_size_MHz": 0.487, "highest_NQR_line_MHz": 0.272}}}, "structure": {"cell": {"a": 4.72, "b": 2.908, "c": 6.74}, "sites": [["Ni", "2a", 0, 0, 0], ["Pd", "2e", 0.25, 0, 0.3681], ["Pd", "2f", 0.25, 0.5, 0.7283], ["B", "2f", 0.25, 0.5, 0.1425]], "relaxed_in": "r²SCAN", "starting_structure": "a calculated one from the Alexandria database"}, "ground_state": {"method": "r²SCAN", "program": "our DFT code", "energy_above_hull_meV_per_atom": 98, "magnetic_order": "none"}, "notes_on_the_results": {"notes": ["By Löwdin's projections, B's p orbital along the axis of Vzz holds 0.83 electrons, and the two across it 0.87 each on average. These counts move charge from anions to cations, so they compare only between sites with like neighbours, and to about 0.03 electron. In our tests an imbalance of under 0.2 electron followed the gradient poorly.", "The gradient at Pd1 and Pd2 is what is left of large parts that cancel. In our repeats of gradients over 0.3 × 10²¹ V/m² that passed our other checks, our DFT code's and VASP's sizes differed by over a quarter at 3 of 36 sites of Pd and 12 of 55 of Pt.", "At Ni, Pd1 and Pd2, a coarser mesh of k-points may change the gradient by up to a quarter, or by 0.04 × 10²¹ V/m² where it is small.", "Where the asymmetry is near 1, Vzz's sign and axis say little."]}, "run_times": {"this_property": ["Our DFT code, r²SCAN single point with electric field gradients, 2 runs (8 atoms): 17 s (1,960 k-points) and 30 s (4,212 k-points) on 16 vCPUs (Intel Xeon).", "Our DFT code, r²SCAN single point (8 atoms, 972 k-points): 65 s on 4 vCPUs (Intel Xeon).", "Together these used 17 vCPU-minutes."]}}